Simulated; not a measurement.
{"step": "Ir(C2H4)(Cp)* → Ir(C2H4)* + (Cp)*", "abbreviations": {"Cp": "cyclopentadienyl, C5H5"}, "face": "Ir(100)", "about": "Part of a network of reactions for the thermal atomic layer deposition of Ir on itself. The slab was cut from the crystal at rev-vdW-DF2's lattice (a = 3.859 Å), and is 7.7 Å thick, with its lowest 60% of atoms held. In rev-vdW-DF2 its surface energy is 22% above that of the lowest face that was tried, (111). In rev-vdW-DF2's tests of this slab with Cl, CO and an adatom, a finer k-mesh than the energies' moved an energy of adsorption by up to 0.009 eV (0.5%), a wider cell (where the site was the same) by 0.02 eV (0.9%), and more held layers by 0.06 eV (3.3%), where the percentages are of those energies' mean size. This face is as it was cut. A real clean Ir(100) takes on a denser, nearly hexagonal top layer, which many adsorbates undo, and which wasn't calculated.", "method": "Plane-wave PAW DFT in our DFT code. rev-vdW-DF2 made the structures and vibrations, from starts that learned potentials proposed, and r²SCAN+rVV10, optB88-vdW and RPBE are single points on those structures. optB88-vdW is close kin to rev-vdW-DF2, so their agreement shows little, and RPBE has no dispersion, so it binds large fragments too weakly. A star marks what is adsorbed. Each fragment is alone in its cell on a clean face, where a film that grows is crowded and rough. Energies are electronic, with no zero-point energy unless they say so. The slab is Ir80, with its lowest 48 atoms held, in a cell of 1.19 nm² by 25 Å, with a dipole correction. Its k-mesh is 2×2 shifted for structures and 3×3 shifted for energies, which are extrapolated from a Gaussian smearing of 0.2 eV. Each energy had a search for lower electronic states. rev-vdW-DF2's also tested for a magnet, and the other methods have spin only where it found one. Wavenumbers are with the slab held still, so by the reduced mass the stretch of a bond to one of its atoms is too low, by up to about half where that atom is much the lighter. Reactants and products are each at their lowest found, and apart, from runs that aren't among those timed here. Atoms count as bonded within 1.22 times the sum of their covalent radii plus 0.1 Å, and hollows of different stacking aren't told apart.", "search": "The learned potential PET-MAD began 32 scans, and refined the lowest, which it also tried at 24 other places. Another learned potential climbed from 32 copies of the lowest tops. DFT tried 3 of the lowest paths, and a lower one may exist. Moves between sites and conformers are taken to be faster than the step. One calculator jumped between all these structures, which is the likely cause of any warning on its trajectory's energy.", "known_errors": ["Against 15 barriers of small molecules on Ru, Rh, Ir and NiAl, derived from measurements (three are those of functionals that match molecular beams, one of them RPBE), the mean absolute error was 0.41 eV (46% of the mean size) in rev-vdW-DF2, 0.50 (55%) in r²SCAN+rVV10, 0.35 (39%) in optB88-vdW and 0.16 (18%) in RPBE. On average rev-vdW-DF2 put the 7 from the gas 0.56 eV (77%) too low, the 5 splittings on the surface 0.29 eV (31%) too low and the 3 recombinations 0.28 eV (22%) too high. In rev-vdW-DF2, 29 differences between them of over 0.2 eV (0.87 on average) were 58% off, and 86% had the right sign. So rev-vdW-DF2 missed our pass mark (0.2 eV and 25%, with differences under 50% off and 85% right in sign). RPBE met it. Trends between faces are barely tested. No measured case had a halogen, a precursor or a large ligand, or was on Mo or a silicide.", "In all 26 whole reactions that were checked against tabulated enthalpies (of metal halides, carbonyls and RuO₄), all four methods put the way from the gaseous precursor to the film too far uphill, by a mean 1.6 to 1.9 eV a molecule (47% to 57% of the mean size). Their spread doesn't show this error, and how it's shared among the steps is unknown.", "A random 162 steps were searched again on PET-MAD alone, about three times as hard and from another seed. In rev-vdW-DF2 its top was over 0.1 eV lower (about 14% of a typical barrier) in 24, and that much higher in 11. Only 10 of the lower ones were converged saddles that lead to the products, and those were at most 0.5 eV lower.", "As a test of the program alone, VASP made r²SCAN+rVV10 single points on the same structures for 1099 steps of smaller fragments without spin. Its barriers differed from our DFT code's by a mean 0.004 eV (0.6% of their mean size), and by at most 0.03."], "outcome": "The top is a saddle that was converged on DFT's forces, with a negative curvature along its mode. DFT relaxations from its two sides gave the structures before and after it. Those could stop at 0.05 eV/Å, so either may be a shelf and no true minimum.", "top_above_the_reactants_eV": {"r²SCAN+rVV10": 0.65, "optB88-vdW": 0.62, "RPBE": 0.55}, "reaction_energy_eV": {"rev-vdW-DF2": -0.7, "r²SCAN+rVV10": -0.75, "optB88-vdW": -0.72, "RPBE": -0.89, "range": "0.19 eV, 25% of their mean size (0.05 eV without RPBE)", "signs": "agree"}, "rates": {"about": "By transition-state theory, at kT/h over the highest in free energy of the top and the two sides, with no tunnelling, diffusion or count of equivalent paths. Where two fragments meet, a constant is per site, and is to be multiplied by both coverages. The adsorbate's atoms vibrate harmonically on a rigid slab, with imaginary modes and those under 50 cm⁻¹ raised to that, which understates the entropy of what is loosely bound.", "°C": [200, 300, 400], "forward": {"rev-vdW-DF2_zero_point_change_to_the_top_eV": -0.01, "rev-vdW-DF2_prefactor_over_the_top_at_300_°C_per_s": "6.6e+12", "log10_rate_constant_per_s": {"rev-vdW-DF2": [5.8, 7.0, 7.9], "r²SCAN+rVV10": [6.0, 7.2, 8.1], "optB88-vdW": [6.4, 7.5, 8.3], "RPBE": [7.1, 8.1, 8.9], "range": [1.3, 1.1, 1.0], "range_without_RPBE": [0.6, 0.5, 0.4]}}, "backward": {"rev-vdW-DF2_zero_point_change_to_the_top_eV": 0.0, "rev-vdW-DF2_prefactor_over_the_top_at_300_°C_per_s": "7.1e+11", "log10_rate_constant_per_s": {"rev-vdW-DF2": [-2.7, -0.2, 1.6], "r²SCAN+rVV10": [-3.1, -0.5, 1.3], "optB88-vdW": [-2.4, 0.1, 1.8], "RPBE": [-3.5, -0.8, 1.1], "range": [1.1, 0.9, 0.7], "range_without_RPBE": [0.7, 0.6, 0.5]}}}, "in_rev-vdW-DF2": {"apart": {"Ir(C2H4)(Cp)*": "Ir to 4 Ir; C to 1 Ir (×4)", "Ir(C2H4)*": "Ir to 4 Ir", "(Cp)*": "C to 1 Ir (×5)"}, "along_the_path": {"before": {"eV_against_the_top_on_the_structures_mesh": -0.25, "parting_Ir1–C16_Å": 2.49, "bonded": "Ir to 4 Ir; C to 1 Ir (×5)"}, "top": {"eV_against_the_top_on_the_structures_mesh": 0.0, "parting_Ir1–C16_Å": 3.2, "bonded": "Ir to 2 Ir; C to 1 Ir (×5)"}, "after": {"eV_against_the_top_on_the_structures_mesh": -1.27, "parting_Ir1–C16_Å": 3.97, "bonded": "Ir to 4 Ir; C to 1 Ir (×5)"}}, "at_the_top": {"bonds_to_the_slab_Å": {"Ir1–Ir(s)": [2.38, 2.4], "C8–Ir(s)": [2.18], "C10–Ir(s)": [2.34], "C12–Ir(s)": [2.12], "C14–Ir(s)": [2.19], "C16–Ir(s)": [2.17]}, "own_bonds_Å": {"Ir1–C2": 2.08, "Ir1–C5": 2.12, "C2–C5": 1.44, "C8–C10": 1.43, "C10–C12": 1.47, "C12–C14": 1.5, "C8–C16": 1.48, "C14–C16": 1.51}, "bader_charge_e": -0.12, "bader_charges_e": {"Ir1": 0.17, "C2": -0.12, "C5": -0.15, "C8": -0.09, "C10": -0.09, "C12": -0.1, "C14": -0.1, "C16": -0.09}, "work_function_eV": {"clean": 5.81, "with_it": 4.58}, "d_band_centre_of_the_bonded_atoms_when_clean_eV": -2.02, "largest_move_of_a_slab_atom_Å": 0.19, "wavenumbers_cm-1": "14i 58 90 105 114 149 158 169 177 323 393 425 430 495 588 607 672 733 749 774 796 811 820 829 880 902 910 917 931 950 971 1013 1036 1154 1178 1187 1202 1253 1301 1344 1396 1443 2998 3003 3009 3025 3034 3069 3086 3089 3101", "structure_Å": "Ir1 0.00 0.00 1.84; C2 0.07 -1.11 3.60; H3 -0.85 -1.68 3.75; H4 0.98 -1.72 3.65; C5 0.12 0.28 3.95; H6 1.07 0.74 4.24; H7 -0.77 0.77 4.36; C8 -1.42 4.44 2.17; H9 -2.40 4.64 2.61; C10 -0.35 5.39 2.14; H11 -0.44 6.43 2.45; C12 0.94 4.69 2.05; H13 1.79 5.06 2.64; C14 0.65 3.22 2.05; H15 1.22 2.62 2.77; C16 -0.86 3.08 2.08; H17 -1.27 2.33 2.76; Ir(s) -1.57 -0.41 0.07; Ir(s) 1.51 -0.42 0.06; Ir(s) -1.44 5.12 0.09; Ir(s) 1.36 5.09 0.01; Ir(s) 1.31 2.38 0.14; Ir(s) -1.40 2.36 0.11"}}, "doubts": ["Some of these results are doubtful; see the notes after them."], "notes_on_the_results": {"doubts": ["Ir(C2H4)(Cp)* has a ring that lies on the slab, and holds its Ir by only one carbon, so it's well on the way to splitting."]}, "run_times": ["a search for a fragment's poses with the learned potential PET-MAD (97 atoms): 1,661 s on 16 vCPUs (Intel Xeon).", "a search for a step's saddles with the learned potential PET-MAD (97 atoms): 2,127 s on 16 vCPUs (AMD EPYC).", "rev-vdW-DF2 search for a saddle and its ends in our DFT code, with the learned potential PET-MAD choosing the steps, 2 runs (97 atoms): 1,026 to 1,202 s each on 16 vCPUs (AMD EPYC, Intel Xeon).", "rev-vdW-DF2 relaxation of a slab in our DFT code (80 atoms): 58 s on 16 vCPUs (Intel Xeon).", "rev-vdW-DF2 single point on a slab in our DFT code, with a search for lower electronic states, 3 runs (80 to 97 atoms): 29 to 641 s each on 16 vCPUs (AMD EPYC, Intel Xeon).", "r²SCAN+rVV10 single point on a slab in our DFT code, with a search for lower electronic states, 2 runs (80 to 97 atoms): 193 to 300 s each on 16 vCPUs (AMD EPYC, Intel Xeon).", "optB88-vdW single point on a slab in our DFT code, with a search for lower electronic states, 2 runs (80 to 97 atoms): 49 to 97 s each on 16 vCPUs (AMD EPYC, Intel Xeon).", "RPBE single point on a slab in our DFT code, with a search for lower electronic states, 2 runs (80 to 97 atoms): 56 to 73 s each on 16 vCPUs (AMD EPYC).", "searches for saddles and their ends with a learned potential, and not DFT (97 atoms): 11 s on one shared H100.", "rev-vdW-DF2 force constants of an adsorbate by finite differences in our DFT code, 3 runs (97 atoms): 723 to 1,828 s each on 16 vCPUs (AMD EPYC, Intel Xeon)."]}